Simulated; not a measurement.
{"formula": "BaYAgSeS2", "space_group": "Cmcm", "property": "dielectric response", "method": {"name": "r²SCAN perturbation theory for the field, and r²SCAN+rVV10 finite displacements for the vibrations, at 0 K", "program": "dft", "known_error": "In our tests against measurements, in r²SCAN, electronic permittivities over 5, in transition metals' compounds, were typically 16% too high (12 crystals), and static ones under 20 in those compounds were 13% off (10, mostly measured at room temperature)."}, "notes": ["The indices and the reflectance, at normal incidence, hold well below the gap and above the vibrations, and the polarisability is by Clausius and Mossotti's relation. A single permittivity is a mean over directions, and the single index and the reflectance follow from the mean electronic permittivity. The principal indices are listed lowest first, and the birefringence is their spread.", "Tensors have x along a and y in the plane of a and b, and a Born tensor is that of the atom at its site's listed position, with a row for each direction of the field.", "The listed frequencies are harmonic, at Γ and transverse, with each degenerate set given once. Stability away from Γ wasn't calculated.", "The remaining notes are on the crystal's structure and ground state.", "r²SCAN+rVV10 puts Cu's and Ag's filled d levels too high, so such a compound's gap is typically 0.6 to 1.1 eV too narrow, and can close."], "values": {"static_permittivity": 16.2, "electronic_permittivity": 6.02, "ionic_permittivity": 10.2, "refractive_index": 2.45, "principal_refractive_indices": [2.361, 2.492, 2.506], "birefringence": 0.145, "reflectance_below_the_gap": 0.177, "electronic_polarisability_Å3_per_formula_unit": 22.6, "static_permittivity_tensor": [[17.0, 0, 0], [0, 12.2, 0], [0, 0, 19.4]], "electronic_permittivity_tensor": [[6.28, 0, 0], [0, 5.57, 0], [0, 0, 6.21]], "born_charges_e": [{"site": "Ag", "mean": 0.49, "tensor": [[0.52, 0, 0], [0, 0.47, 0], [0, 0, 0.47]]}, {"site": "Ba", "mean": 2.93, "tensor": [[2.67, 0, 0], [0, 3.62, 0], [0, 0, 2.49]]}, {"site": "Y", "mean": 3.73, "tensor": [[4.44, 0, 0], [0, 2.41, 0.03], [0, -0.1, 4.34]]}, {"site": "Se", "mean": -2.29, "tensor": [[-2.03, 0, 0], [0, -2.04, 0], [0, 0, -2.8]]}, {"site": "S", "mean": -2.42, "tensor": [[-2.8, 0, 0], [0, -2.23, 0.25], [0, 0.34, -2.25]]}], "infrared_active_frequencies_cm-1": [38, 72, 87, 93, 93, 102, 119, 154, 157, 168, 183, 186, 193, 226, 257, 278], "permittivity_that_each_adds": [1.76, 0.0, 0.02, 0.04, 0.07, 0.59, 1.33, 0.0, 3.49, 1.53, 0.06, 0.27, 0.34, 0.53, 0.13, 0.02], "other_optical_frequencies_cm-1": [48, 51, 63, 73, 81, 84, 106, 154, 158, 172, 173, 180, 185, 222, 235, 267, 268], "highest_polar_longitudinal_frequency_cm-1": 284}, "structure": {"cell": {"a": 4.138, "b": 13.875, "c": 10.542}, "sites": [["Ag", "4c", 0, 0.4679, 0.25], ["Ba", "4c", 0, 0.7575, 0.25], ["Y", "4a", 0, 0, 0], ["Se", "4c", 0, 0.0836, 0.25], ["S", "8f", 0, 0.3688, 0.0524]], "relaxed_in": "r²SCAN+rVV10", "starting_structure": "a calculated one from the Open Quantum Materials Database"}, "ground_state": {"method": "r²SCAN+rVV10", "program": "dft", "energy_above_hull_meV_per_atom": 40, "magnetic_order": "none"}, "notes_on_the_results": {"notes": ["Of the 10.2 that the ions add to the mean permittivity, 3.49 comes from the vibration at 157 cm⁻¹ (kinetic energy 51% S, 28% Y and 14% Se), 1.76 from that at 38 cm⁻¹ (55% Ba, 18% Y and 10% Ag) and 1.53 from that at 168 cm⁻¹ (59% Y and 39% Se). The polar vibrations' mean frequency, weighted by what each adds and taken over inverse squares, is 80 cm⁻¹.", "The lowest optical vibration's kinetic energy is 55% Ba, 18% Y and 10% Ag, and the highest one's 86% S.", "The structure's symmetry forbids piezoelectricity."]}, "run_times": {"this_property": ["r²SCAN+rVV10 finite-difference Γ-point phonons with their ground state (12 atoms, 81 k-points): 48 s on 16 vCPUs (AMD EPYC).", "r²SCAN DFPT permittivity and Born charges with their ground state (12 atoms, 81 k-points, further k-points of its own for the field's response): 36 s on 16 vCPUs (AMD EPYC).", "Together these used 22 vCPU-minutes."]}}